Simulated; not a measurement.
{"formula": "AgInO(SeO4)", "space_group": "C2/c", "property": "orbital make-up of the electronic states", "method": {"name": "r²SCAN, with Löwdin's projections of the states", "program": "our DFT code", "known_error": "In our tests on 61 crystals, our DFT code and VASP agreed within 0.05 eV on a centre and 1 point on a share nine times in ten, but another choice of orbitals often changes a share by 10 to 60% of itself, and typically moves a centre by 0.1 eV, or by 0.3 for an early metal's d and 0.7 for a metal's p."}, "notes": ["Our DFT code projects the states on free atoms' orbitals, made orthogonal by Löwdin's method, and our own script averages over energy, so counts and shares are approximate.", "A shell's centre is the mean energy of the middle 80% of its filled states, over all its element's atoms, and its marks are the means around their 10% and 90% points. Its count includes its share of the bonds, so a formally empty shell has one too.", "What a shell has below the lowest energy that is counted, as in the 2s bands of N, O and F, is left out, so its count can be short.", "Energies are from the valence-band top, and states are counted down to −12 eV, or −17 for In 5s. A shell may have gaps between its marks, so its centre is a mean and needn't be a level. Weight in a distant band can pull a mark far out, and the centre too.", "The shares of the highest filled and the lowest empty state are means over any states that are degenerate with them. Those within 0.3 eV can differ, since a flatter band nearby can outweigh that state.", "These states are calculated without spin–orbit coupling, which would split In 5p and Se 4p.", "The remaining notes are on the crystal's structure and ground state.", "r²SCAN puts Cu's and Ag's filled d levels too high, so such a compound's gap is typically 0.8 to 1.5 eV too narrow, and can close."], "caution": "Some of these results are doubtful; see the notes after them.", "values": {"filled_shells": {"Ag 4d": {"electrons_per_atom": 9.9, "centre_eV": -1.37, "lower_mark_eV": -3.1, "upper_mark_eV": -0.4}, "In 5s": {"electrons_per_atom": 0.6, "centre_eV": -5.77, "lower_mark_eV": -10.0, "upper_mark_eV": -2.3}, "In 5p": {"electrons_per_atom": 0.7, "centre_eV": -4.78, "lower_mark_eV": -8.9, "upper_mark_eV": -1.5}, "Se 4p": {"electrons_per_atom": 1.4, "centre_eV": -7.2, "lower_mark_eV": -7.8, "upper_mark_eV": -4.9}, "O 2p": {"electrons_per_atom": 4.9, "centre_eV": -3.76, "lower_mark_eV": -7.4, "upper_mark_eV": -1.3}}, "shares_within_0.3_eV_of_the_valence_band_top_percent": {"Ag 4d": 57, "O 2p": 35, "In 5p": 1, "In 5s": 1, "the rest": 6}, "shares_within_0.3_eV_of_the_conduction_band_bottom_percent": {"In 5s": 22, "O 2p": 17, "Ag 4d": 2, "In 5p": 1, "the rest": 58}, "shares_of_the_highest_filled_state_percent": {"Ag 4d": 54, "O 2p": 39, "In 5s": 1, "the rest": 5}, "shares_of_the_lowest_empty_state_percent": {"In 5s": 23, "O 2p": 14, "Ag 4d": 3, "the rest": 60}}, "structure": {"cell": {"a": 7.292, "b": 9.23, "c": 7.339, "beta": 114.29}, "sites": [["Ag", "4e", 0, 0.3261, 0.25], ["In", "4a", 0, 0, 0], ["Se", "4e", 0, 0.6719, 0.25], ["O", "4e", 0, 0.0844, 0.25], ["O", "8f", 0.1031, 0.2256, 0.6331], ["O", "8f", 0.1683, 0.436, 0.9147]], "relaxed_in": "r²SCAN", "starting_structure": "a calculated one from the Alexandria database"}, "ground_state": {"method": "r²SCAN", "program": "our DFT code", "energy_above_hull_meV_per_atom": 47, "magnetic_order": "none"}, "notes_on_the_results": {"notes": ["The rest of the states lies in shells that aren't named, such as most elements' outer s, or in no orbital, as between the atoms. At the conduction-band bottom it is so large that the named shells are a poor description. Most metals' empty p shells aren't projected on, so their neighbours' counts and shares take in part of that weight."]}, "run_times": {"this_property": ["Our DFT code, r²SCAN single point with density of states (16 atoms, 100 k-points, 1,089-point k-mesh for the density of states): 34 s on 16 vCPUs (AMD EPYC)."]}}